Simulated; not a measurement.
{"formula": "Ba2NiSi3", "space_group": "Fmmm", "property": "optical response and colour of a metal", "method": {"name": "r²SCAN", "program": "dft", "known_error": "In our tests on 21 metals, its reflectance near 633 nm missed the measured one by 4 percentage points in the median, but by 19 to 28 in copper, TiN and AuAl₂, and in an earlier test by 38 in VN."}, "notes": ["The spectrum is that of independent particles, without local fields or spin–orbit coupling. The free electrons' damping isn't calculated, but taken as 0.1 eV. The transitions between bands are smeared by 0.1 eV, and their lifetimes, which would smooth peaks and dips, are left out.", "A reflectance is a flat surface's at normal incidence, and the colour is that of its mirror reflection in daylight. They and ε are means over polarisations. The film is free-standing and has that mean ε, and the sunlight is AM1.5G. The sphere is far smaller than the wavelength, and a value for a range is a mean over photon energy. The dip is the lowest clear local minimum from 390 to 750 nm, and its place is only rough.", "The lowest plasmon is taken as the first energy at which ε₁ rises through zero with an ε₂ under 2, or under 5 if that zero is sharp. The strongest peak of energy loss can lie far higher. Over 8 eV ε₁ often grazes zero, so the plasmon can be many eV wide, and another zero could have counted. Its energy hasn't been tested against measurement."], "caution": "The crystal's structure or ground state is in some doubt; see the notes after the results.", "structure": {"cell": {"a": 8.231, "b": 10.093, "c": 14.258}, "sites": [["Ba", "8f", 0.25, 0.25, 0.25], ["Ba", "8h", 0, 0.2487, 0], ["Ni", "8i", 0, 0, 0.333], ["Si", "8i", 0, 0, 0.1712], ["Si", "16n", 0.2424, 0, 0.4144]], "relaxed_in": "r²SCAN", "starting_structure": "a calculated one from the Alexandria database"}, "values": {"unscreened_plasma_energy_of_free_electrons_eV": 2.69, "least_unscreened_plasma_energy_over_polarisations_eV": 1.33, "polarisation_of_plasmon_and_onset": "along a", "lowest_plasmon_eV": 11.34, "interband_onset_eV": null, "reflectance_percent": {"450 nm": 38, "550 nm": 31, "633 nm": 34, "650 nm": 35}, "permittivity_at_633_nm": {"ε1": 3.7, "ε2": 7.4}, "dip_in_reflectance": {"wavelength_nm": 580, "reflectance_percent": 31}, "interband_ε2": {"0.5 eV": 47, "0.75 eV": 34, "1 eV": 21, "1.25 eV": 13, "1.5 eV": 8.5, "2 eV": 7.3, "3 eV": 11, "5 eV": 8.1}, "colour_CIELAB": {"L*": 63, "a*": 3, "b*": -8, "C*": 9}, "sunlight_absorbed_by_an_opaque_piece_percent": 56, "daylight_through_a_10_nm_film_percent": 47, "width_of_hyperbolic_range_eV": 0.0, "absorption_of_a_small_sphere_in_water_um2_per_um3": {"400 to 700 nm": 16, "700 to 1350 nm": 9.2}, "mean_interband_ε2_from_800_to_2500_nm": 24}, "ground_state": {"method": "r²SCAN", "program": "dft", "energy_above_hull_meV_per_atom": 71, "magnetic_order": "none"}, "notes_on_the_results": {"notes": ["The free electrons' plasma energy is 2.69 eV (3.2 along a, 1.3 along b and 3.1 along c). The plasmon is given for light polarised along a, where the crystal conducts best. That polarisation's ε₁ first rises through zero at 1.93 eV, but with an ε₂ of 6.5 that is too damped to count as a plasmon. The lowest zero that is sharp, or has little loss, is the plasmon at 11.34 eV.", "Up to 8 eV, the mean ε₂ of the transitions between bands has local peaks of 11 at 2.7 eV and 9.3 at 4.5 eV. For light polarised along a, the ε₂ of the transitions between bands is already over 1 at 0.3 eV, the lowest energy that is looked at, so no onset is given. A clear window, in which it stays under 1 just above the plasmon, is looked for only where the plasmon lies under 5 eV.", "Between 0.5 and 5 eV, a small sphere of it in water absorbs with its most prominent peak at 1.89 eV, where its cross-section for each volume is 17 μm² per μm³ and ε is −0.85 + 6.9i for the polarisation that absorbs most. By 5 eV that cross-section has risen further, to 55. The sphere's plasmon needs ε₁ near −3.5 and a small ε₂.", "From 0.3 eV, the lowest energy that is looked at, to 1.93 eV, ε₁ is negative for one polarisation and positive for another, and that is the widest of several such stretches. But to count as hyperbolic it has to be larger in size than ε₂ in both, and no such range is 0.05 eV wide. Within that stretch it comes nearest at 1.36 eV, where ε is −7.8 + 13i along a, 6.2 + 5.4i along b and −9.2 + 13i along c.", "The remaining notes are on the crystal's structure and ground state.", "Another structure of this formula, a measured one (COD 4116209) in space group P-62m, lies 69 meV per atom below the crystal."]}, "run_times": {"this_property": ["r²SCAN single point with independent-particle optics (12 atoms, 243 k-points, 164 bands, k·p interpolation between the k-points): 2.7 min on 4 vCPUs (Intel Xeon)."]}}